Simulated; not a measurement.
{"material": "WTeSe on PtSSe", "family": "stacked monolayers of transition-metal dichalcogenides", "design": {"first": "PtSSe", "second": "WTeSe"}, "what": "The band offsets of one monolayer on another. The barrier for an electron is the second sheet's conduction edge less the first's, and for a hole the first's valence edge less the second's. Where a sheet's two faces are of different elements, the one named last faces the other sheet. A polar sheet's free structure may be given either way up. No sheet's stability was tested. Structures are Cartesian, in Å.", "method": "Each free sheet is relaxed in r²SCAN+rVV10 within its structure type, after a rough relaxation in PBEsol. Its band edges against the vacuum are HSE06's, with r²SCAN's shift by spin–orbit coupling. A slightly strained common cell, relaxed in r²SCAN+rVV10, adds the dipole that joining makes. It stands for a twisted or incommensurate stack, on which the spacing and binding depend. The sheets' mixing of states and screening of each other are left out, as are excitons, and an alloy is one ordered cell. All is in VASP, without spin polarisation.", "check_against_measurements": {"summary": "Five measured barriers for electrons, all between dichalcogenides of Mo, W or Pt, were missed by 0.07 eV on average, and the difference between two that share a sheet by 0.13 eV, against 0.29 for predicting no change. Three are differences of excitons' energies that neglect their binding, so are probably too small (Baranowski 2017, Catanzaro 2023, Zhao 2024), one is converted from a valence offset (Li 2021, with Goryca 2019's gaps), and the only one from tunnelling spectra was missed by 0.26 eV (Zhang 2025). No polar sheet, no sheet of Zr, Hf or Pd, and no gap or binding energy was checked.", "properties": {"barrier for electrons": {"bar": "missed, with only five measured junctions and four independent changes, where it asks for six of each (their error in a change was 0.13 eV, against 0.29 for predicting none)", "least_change_taken_as_resolved": "0.3 eV"}}, "failed": {"barrier for holes": "an error in a change of 1.12 eV, against a bar of 0.35 and 1.07 for predicting no change, mostly through three doubtful measurements among nine"}}, "caution": "Some of these results are doubtful; see the notes after them.", "first": {"name": "PtSSe", "formula": "PtSeS", "structure_type": "octahedra, like CdI₂", "edges_against_the_facing_vacuum_eV": {"r2SCAN": {"valence": -5.9, "conduction": -4.115}, "HSE06": {"valence": -6.179, "conduction": -3.911}, "HSE06_with_spin_orbit_shift": {"valence": -6.042, "conduction": -3.931}}, "edges_in_this_cell's_zone": ["Γ", "0.45 Å⁻¹ from Γ"], "gap_eV": 2.111, "least_direct_gap_eV": 2.29, "vacuum_rise_from_far_to_facing_side_eV": -0.744, "before_relaxing": {"symbols": ["S", "Pt", "Se"], "cell": [[3.4463, 0.0, 0.0], [-1.72315, 2.984583, 0.0], [0.0, 0.0, 16.970596]], "positions": [[-0.0, 1.989722, 7.0], [0.0, 0.0, 8.359818], [1.72315, 0.994861, 9.970596]]}, "relaxed": {"symbols": ["S", "Pt", "Se"], "cell": [[3.606292, 0.0, 0.0], [-1.803146, 3.12314, 0.0], [0.0, 0.0, 16.576884]], "positions": [[-0.0, 2.082093, 7.0], [-0.0, 0.0, 8.224162], [1.803146, 1.041047, 9.576884]]}}, "second": {"name": "WTeSe", "formula": "WTeSe", "structure_type": "trigonal prisms, like MoS₂", "edges_against_the_facing_vacuum_eV": {"r2SCAN": {"valence": -5.487, "conduction": -4.011}, "HSE06": {"valence": -5.675, "conduction": -3.876}, "HSE06_with_spin_orbit_shift": {"valence": -5.42, "conduction": -3.926}}, "edges_in_this_cell's_zone": ["K", "K"], "gap_eV": 1.493, "least_direct_gap_eV": 1.493, "vacuum_rise_from_far_to_facing_side_eV": 0.772, "before_relaxing": {"symbols": ["Se", "W", "Te"], "cell": [[3.3667, 0.0, 0.0], [-1.68335, 2.915648, 0.0], [0.0, 0.0, 17.626594]], "positions": [[-0.0, 1.943765, 7.0], [0.0, 0.0, 8.681272], [-0.0, 1.943765, 10.626594]]}, "relaxed": {"symbols": ["Se", "W", "Te"], "cell": [[3.420132, 0.0, 0.0], [-1.710066, 2.961921, 0.0], [0.0, 0.0, 17.471381]], "positions": [[-0.0, 1.974614, 7.0], [-0.0, 0.0, 8.614194], [-0.0, 1.974614, 10.471381]]}}, "alignment": "type I, with both carriers lowest in WTeSe", "barriers_from_first_into_second_eV": {"electron": -0.008, "hole": -0.61}, "stack": {"principal_strains": [[-0.0064, -0.0064], [0.0066, 0.0066]], "spacing_A": 3.491, "rigid_binding_meV_per_A2": 16.09, "rise_of_second_sheet_by_the_dipole_eV": -0.012, "before_relaxing": {"symbols": ["S", "Pt", "Se", "S", "Pt", "Se", "S", "Pt", "Se", "S", "Pt", "Se", "S", "Pt", "Se", "S", "Pt", "Se", "S", "Pt", "Se", "S", "Pt", "Se", "S", "Pt", "Se", "S", "Pt", "Se", "S", "Pt", "Se", "S", "Pt", "Se", "Se", "W", "Te", "Se", "W", "Te", "Se", "W", "Te", "Se", "W", "Te", "Se", "W", "Te", "Se", "W", "Te", "Se", "W", "Te", "Se", "W", "Te", "Se", "W", "Te", "Se", "W", "Te", "Se", "W", "Te", "Se", "W", "Te", "Se", "W", "Te"], "cell": [[12.412272, 0.0, 0.0], [-6.206136, 10.749344, 0.0], [0.0, 0.0, 23.324265]], "positions": [[-1.034357, 8.957786, 7.0], [-3.103068, 8.957786, 8.224162], [-2.068712, 7.166229, 9.576884], [-1.034356, 5.374672, 7.0], [-3.103068, 5.374672, 8.224162], [-2.068712, 3.583115, 9.576884], [2.068711, 7.166229, 7.0], [-0.0, 7.166229, 8.224162], [1.034356, 5.374672, 9.576884], [5.171779, 8.957786, 7.0], [3.103068, 8.957786, 8.224162], [4.137424, 7.166229, 9.576884], [2.068712, 3.583115, 7.0], [-0.0, 3.583115, 8.224162], [1.034356, 1.791557, 9.576884], [5.171779, 5.374672, 7.0], [3.103068, 5.374672, 8.224162], [4.137424, 3.583115, 9.576884], [-4.137424, 7.166229, 7.0], [6.206136, 7.166229, 8.224162], [7.240492, 5.374672, 9.576884], [2.068712, 0.0, 7.0], [0.0, 0.0, 8.224162], [-5.17178, 8.957786, 9.576884], [5.17178, 1.791557, 7.0], [3.103068, 1.791557, 8.224162], [4.137424, 0.0, 9.576884], [8.274847, 3.583115, 7.0], [6.206136, 3.583115, 8.224162], [7.240492, 1.791557, 9.576884], [8.274848, 0.0, 7.0], [6.206136, 0.0, 8.224162], [1.034356, 8.957786, 9.576884], [-1.034356, 1.791557, 7.0], [9.309204, 1.791557, 8.224162], [10.34356, 0.0, 9.576884], [8.903111, 1.272497, 12.852884], [10.335296, 2.650618, 14.467078], [8.903111, 1.272497, 16.324265], [6.516136, 3.753115, 12.852884], [7.948321, 5.131235, 14.467078], [6.516136, 3.753115, 16.324265], [5.561346, 0.445624, 12.852884], [6.993531, 1.823745, 14.467078], [5.561346, 0.445624, 16.324265], [4.12916, 6.233732, 12.852884], [5.561346, 7.611853, 14.467078], [4.12916, 6.233732, 16.324265], [3.17437, 2.926242, 12.852884], [4.606555, 4.304363, 14.467078], [3.17437, 2.926242, 16.324265], [-3.986556, 10.368095, 12.852884], [3.651765, 0.996873, 14.467078], [-3.986556, 10.368095, 16.324265], [1.742185, 8.71435, 12.852884], [3.17437, 10.092471, 14.467078], [1.742185, 8.71435, 16.324265], [0.787395, 5.40686, 12.852884], [2.21958, 6.784981, 14.467078], [0.787395, 5.40686, 16.324265], [-0.167395, 2.099369, 12.852884], [1.26479, 3.47749, 14.467078], [-0.167395, 2.099369, 16.324265], [5.08395, 9.541223, 12.852884], [0.31, 0.17, 14.467078], [5.08395, 9.541223, 16.324265], [-1.599581, 7.887477, 12.852884], [-0.167395, 9.265598, 14.467078], [-1.599581, 7.887477, 16.324265], [9.857901, 4.579987, 12.852884], [-1.122185, 5.958108, 14.467078], [9.857901, 4.579987, 16.324265], [7.470926, 7.060605, 12.852884], [-3.509161, 8.438726, 14.467078], [7.470926, 7.060605, 16.324265]]}, "relaxed": {"symbols": ["S", "Pt", "Se", "S", "Pt", "Se", "S", "Pt", "Se", "S", "Pt", "Se", "S", "Pt", "Se", "S", "Pt", "Se", "S", "Pt", "Se", "S", "Pt", "Se", "S", "Pt", "Se", "S", "Pt", "Se", "S", "Pt", "Se", "S", "Pt", "Se", "Se", "W", "Te", "Se", "W", "Te", "Se", "W", "Te", "Se", "W", "Te", "Se", "W", "Te", "Se", "W", "Te", "Se", "W", "Te", "Se", "W", "Te", "Se", "W", "Te", "Se", "W", "Te", "Se", "W", "Te", "Se", "W", "Te", "Se", "W", "Te"], "cell": [[12.412272, 0.0, 0.0], [-6.206136, 10.749344, 0.0], [0.0, 0.0, 23.547621]], "positions": [[-1.034878, 8.958152, 7.00097], [-3.103647, 8.958524, 8.23514], [-2.071078, 7.162158, 9.59848], [-1.034437, 5.373752, 7.00085], [-3.10319, 5.374489, 8.234436], [-2.067892, 3.579102, 9.600871], [2.068685, 7.166648, 7.000972], [-0.000389, 7.166659, 8.231993], [1.0362, 5.374361, 9.593272], [5.17168, 8.957811, 7.001494], [3.10368, 8.957981, 8.234111], [4.137229, 7.170693, 9.599258], [2.069505, 3.583412, 7.001077], [-0.000327, 3.581973, 8.233338], [1.038477, 1.791393, 9.602016], [5.172913, 5.374754, 7.000551], [3.103956, 5.374649, 8.232907], [4.141927, 3.584831, 9.601308], [8.275166, 7.165522, 7.001291], [6.207161, 7.166588, 8.235082], [7.240282, 5.372935, 9.60398], [2.068902, 0.00022, 7.001578], [2.1e-05, -0.000519, 8.236932], [7.239909, 8.956994, 9.604813], [5.172111, 1.792442, 7.00023], [3.102818, 1.791502, 8.234983], [4.136489, -0.000227, 9.603395], [8.274781, 3.582323, 7.0], [6.206602, 3.583194, 8.234467], [7.239604, 1.792623, 9.604716], [8.273803, 0.000434, 7.000539], [6.2055, 0.000682, 8.234562], [1.030296, 8.959648, 9.59735], [11.377534, 1.791094, 7.00105], [9.309014, 1.790916, 8.234674], [10.341622, 0.002296, 9.603561], [8.902964, 1.273508, 13.088274], [10.334472, 2.651286, 14.698511], [8.903331, 1.272614, 16.546689], [6.515603, 3.752031, 13.087382], [7.947142, 5.131544, 14.698453], [6.516071, 3.753089, 16.546569], [5.564692, 0.44663, 13.089555], [6.994261, 1.824286, 14.69813], [5.56149, 0.445735, 16.546773], [4.129247, 6.228162, 13.09484], [5.561276, 7.611564, 14.698193], [4.128986, 6.233793, 16.547084], [3.171797, 2.924252, 13.092544], [4.606373, 4.302399, 14.699279], [3.174394, 2.925999, 16.54685], [-3.985755, 10.368839, 13.088556], [3.652831, 0.996163, 14.698109], [-3.9867, 10.368162, 16.546008], [1.746204, 8.713648, 13.09722], [3.175963, 10.093488, 14.69897], [1.742228, 8.714265, 16.547265], [0.785641, 5.407207, 13.101732], [2.220216, 6.784546, 14.701077], [0.787209, 5.406877, 16.547621], [-0.170956, 2.100884, 13.091933], [1.263655, 3.476642, 14.699943], [-0.167476, 2.099236, 16.546786], [5.084563, 9.539625, 13.089183], [0.308459, 0.169668, 14.697191], [5.083946, 9.541195, 16.546752], [-1.596767, 7.891432, 13.095596], [-0.166383, 9.266284, 14.69966], [-1.599385, 7.887205, 16.547173], [-2.55745, 4.583486, 13.092571], [-1.123509, 5.959106, 14.699966], [-2.55431, 4.579983, 16.546868], [7.471066, 7.060257, 13.089164], [-3.509355, 8.438803, 14.697855], [7.470951, 7.060661, 16.546352]]}}, "notes_on_the_results": {"warnings": ["One barrier is too near zero for this method to settle the type of alignment."]}, "run_times": ["r²SCAN+rVV10 relaxation of a free sheet in VASP, on 9×9 k-points, 2 runs (3 atoms): 325 to 334 s each on 16 vCPUs (Intel Xeon).", "r²SCAN and HSE06 bands of a free sheet in VASP, on 18×18 k-points, 2 runs (3 atoms): 241 to 274 s each on 16 vCPUs (AMD EPYC, Intel Xeon).", "r²SCAN bands of a free sheet with spin–orbit coupling in VASP, on 36×36 k-points, 2 runs (3 atoms): 333 to 374 s each on 16 vCPUs (AMD EPYC, Intel Xeon).", "r²SCAN+rVV10 search for the stack's spacing in VASP, on 2×2 k-points (75 atoms): 958 s on 60 vCPUs (Intel Xeon).", "r²SCAN+rVV10 relaxation of the stack in VASP, on 2×2 k-points (75 atoms): 1,440 s on 60 vCPUs (AMD EPYC).", "r²SCAN+rVV10 energy and dipole of the stack in VASP, on 2×2 k-points (75 atoms): 688 s on 60 vCPUs (AMD EPYC).", "r²SCAN+rVV10 energy and dipole of the stack's lower sheet in VASP, on 2×2 k-points (36 atoms): 876 s on 60 vCPUs (AMD EPYC).", "r²SCAN+rVV10 energy and dipole of the stack's upper sheet in VASP, on 2×2 k-points (39 atoms): 376 s on 60 vCPUs (AMD EPYC)."]}